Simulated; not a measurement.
{"formula": "SrAgBi", "space_group": "P6_3/mmc", "property": "Raman spectrum", "method": {"name": "harmonic modes at Γ, from force constants by displacements in r²SCAN+rVV10", "program": "The DFT code, with our own scripts for the modes and their symmetries", "known_error": "In our tests on 8 metals, half of 23 measured Raman lines were met within 2.1%, but three were 13 to 15% off."}, "notes": ["Only a few kinds of bond are examined in naming a mode's motion, so it may also stretch others.", "The lines' areas aren't calculated.", "The k-points can move a metal's low modes far: in our tests a denser mesh raised one by half in one metal, and made a large imaginary one real in another.", "The vibrations are calculated without spin–orbit coupling, which can shift them with such heavy atoms."], "caution": "Some of these results are doubtful; see the notes after them.", "values": {"lines_allowed_by_symmetry": 2, "strongest_line_cm-1": null, "strongest_line_percent_of_area": null, "strongest_line_efficiency_1e-9_per_cm_per_sr": null, "total_efficiency_1e-9_per_cm_per_sr": null, "lines": [{"frequency_cm-1": 48, "symmetry": "E2g", "kinetic_energy_and_motion": "Bi 62%, Ag 38%"}, {"frequency_cm-1": 138, "symmetry": "E2g", "kinetic_energy_and_motion": "Ag 62%, Bi 38%; stretches Ag–Bi"}], "optical_modes_by_where_symmetry_allows_them": {"Raman": "2E2g", "infrared": "2A2u + 2E1u", "neither Raman nor infrared": "2B1g + B2u + E2u"}}, "structure": {"cell": {"a": 4.879, "c": 8.596}, "sites": [["Sr", "2a", 0, 0, 0], ["Ag", "2c", "1/3", "2/3", 0.25], ["Bi", "2d", "1/3", "2/3", 0.75]], "relaxed_in": "r²SCAN+rVV10", "starting_structure": "a measured one from the Crystallography Open Database"}, "ground_state": {"method": "r²SCAN+rVV10", "program": "dft", "energy_above_hull_meV_per_atom": 0, "magnetic_order": "none"}, "notes_on_the_results": {"notes": ["In r²SCAN+rVV10 the crystal has no gap, so any laser would be in resonance.", "The lowest frequency is too near zero to tell whether the crystal would distort, since for such a vibration a real one under 20 cm⁻¹ can't be told from an imaginary one.", "An imaginary mode, A2u at 20i cm⁻¹, isn't Raman-active, and so isn't among the lines.", "Its harmonic spectrum, by frozen waves, has a mode of 19i cm⁻¹ at Γ, so the crystal may distort at 0 K, and all of this is for the undistorted structure.", "The remaining notes are on the crystal's structure and ground state.", "The ground state's bands, in r²SCAN+rVV10, touch or overlap only slightly, and that functional can close a real gap."]}, "run_times": {"this_property": ["r²SCAN+rVV10 finite-difference Γ-point phonons with their ground state (6 atoms, 600 k-points): 96 s on 16 vCPUs (AMD EPYC)."]}}